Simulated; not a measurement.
{"fragment": "HfF4", "formula": "HfF4", "face": "HfSi(210)", "about": "Part of a network of reactions for the thermal atomic layer deposition of HfSi on itself. The slab was cut from the crystal at rev-vdW-DF2's lattice (a = 6.878, b = 3.778, c = 5.234 Å), and is 6.0 Å thick, with its lowest 42% of atoms held and Si outermost. In rev-vdW-DF2 it had the lowest surface energy of 39 endings of 9 low-index faces that aren't polar, each in its smallest cell, at chemical potentials midway between those of the film's equilibria with its two neighbouring solids. In rev-vdW-DF2's tests of this slab with Cl, CO and an adatom, a finer k-mesh than the energies' moved an energy of adsorption by up to 0.004 eV (0.2%), a wider cell (where the site was the same) by 0.009 eV (0.5%), and more held layers by 0.07 eV (4.1%), where the percentages are of those energies' mean size.", "method": "Plane-wave PAW DFT. rev-vdW-DF2 made the structures and vibrations, from starts that learned potentials proposed, and r²SCAN+rVV10, optB88-vdW and RPBE are single points on those structures. optB88-vdW is close kin to rev-vdW-DF2, so their agreement shows little, and RPBE has no dispersion, so it binds large fragments too weakly. A star marks what is adsorbed. Each fragment is alone in its cell on a clean face, where a film that grows is crowded and rough. Energies are electronic, with no zero-point energy unless they say so. The slab is Hf24Si24, with its lowest 20 atoms held, in a cell of 1.07 nm² by 22.5 Å, with a dipole correction. Its k-mesh is 2×2 shifted for structures and 3×3 for energies, which are extrapolated from a Gaussian smearing of 0.2 eV. Each energy had a search for lower electronic states. rev-vdW-DF2's also tested for a magnet, and the other methods have spin only where it found one. Free molecules and solids were relaxed in rev-vdW-DF2 too, in cells and meshes of their own, and each method has one cutoff for them and the slab. Atoms count as bonded within 1.22 times the sum of their covalent radii plus 0.1 Å, and hollows of different stacking aren't told apart. Wavenumbers are with the slab held still, so by the reduced mass the stretch of a bond to one of its atoms is too low, by up to about half where that atom is much the lighter.", "search": "The learned potential PET-MAD relaxed 112 starts, which were made by bringing the free molecule down onto the face, and as that could put its centre on the slab, 72 more that were docked. It then tried 96 changes to the lowest. Another learned potential relaxed 144 more starts. DFT relaxed 2 of the proposed structures.", "known_errors": ["Against 9 binding energies of H, O and small molecules on Ru, Rh and Ir, derived from measurements, the mean absolute error was 0.33 eV (29% of the mean size) in rev-vdW-DF2, 0.49 (43%) in r²SCAN+rVV10, 0.33 (29%) in optB88-vdW and 0.29 (25%) in RPBE. In rev-vdW-DF2, all of them were too strong. RPBE's error is mostly that of NH₃ and two alkanes, which it binds too weakly or not at all. In rev-vdW-DF2, 7 differences between them of over 0.2 eV (0.61 on average) were 25% off, and 100% had the right sign. So rev-vdW-DF2 missed our pass mark (0.2 eV and 25%, with differences under 50% off and 85% right in sign). Trends between faces are barely tested. No measured case had a halogen, a precursor or a large ligand, or was on Mo or a compound.", "In all 26 whole reactions that were checked against tabulated enthalpies (of metal halides, carbonyls and RuO₄), all four methods put the way from the gaseous precursor to the film too far uphill, by a mean 1.6 to 1.9 eV a molecule (47% to 57% of the mean size). Their spread doesn't show this error, and how it's shared among the steps is unknown.", "A random 75 early fragments were searched again, about three times as hard and from another seed. In rev-vdW-DF2 that found a state over 0.1 eV lower (3% of a mean formation energy) in 6 of them, by at most 0.8 eV. The larger ones among them had had about 50 to 65 starts on PET-MAD, where later ones have 112."], "adsorption_energy_eV": {"reaction": "HfF4(g) → HfF4*", "rev-vdW-DF2": -2.27, "r²SCAN+rVV10": -2.7, "optB88-vdW": -2.35, "RPBE": -1.07, "range": "1.63 eV, 78% of their mean size (0.43 eV without RPBE)", "signs": "agree"}, "formation_energy_eV": {"reaction": "Hf(solid) + 4 HF(g) → HfF4* + 2 H2(g)", "rev-vdW-DF2": -8.66, "r²SCAN+rVV10": -9.31, "optB88-vdW": -9.06, "RPBE": -7.51, "range": "1.80 eV, 21% of their mean size (0.65 eV without RPBE)", "signs": "agree"}, "desorption": {"about": "Whole, by detailed balance with an ideal gas, assuming that every collision sticks with no barrier, on 15 sites a nm². It may react sooner. The adsorbate's atoms vibrate harmonically on a rigid slab, with imaginary modes and those under 50 cm⁻¹ raised to that, which understates the entropy of what is loosely bound.", "°C": [200, 300, 400], "rev-vdW-DF2_zero_point_change_on_adsorbing_eV": 0.03, "free_energy_of_adsorption_at_10_Pa_eV": {"rev-vdW-DF2": [-0.91, -0.64, -0.38], "r²SCAN+rVV10": [-1.35, -1.08, -0.81], "optB88-vdW": [-1.0, -0.73, -0.46], "RPBE": [0.29, 0.56, 0.83]}, "log10_rate_constant_per_s": {"rev-vdW-DF2": [-6.0, -2.0, 0.8], "r²SCAN+rVV10": [-10.7, -5.8, -2.5], "optB88-vdW": [-6.9, -2.7, 0.2], "RPBE": [6.8, 8.6, 9.8], "range": [17.5, 14.4, 12.3], "range_without_RPBE": [4.7, 3.8, 3.3]}}, "in_rev-vdW-DF2": {"bonded": "Hf to 3 Hf and 2 Si; F to 1 Hf (×3)", "bonds_to_the_slab_Å": {"Hf1–Si(s)": [2.66, 2.94], "Hf1–Hf(s)": [3.23, 3.35, 3.45], "F2–Hf(s)": [2.15], "F3–Hf(s)": [2.3], "F5–Hf(s)": [2.13]}, "own_bonds_Å": {"Hf1–F2": 2.08, "Hf1–F3": 2.04, "Hf1–F4": 1.92, "Hf1–F5": 2.09}, "bader_charge_e": -0.63, "bader_charges_e": {"Hf1": 2.32, "F2": -0.75, "F3": -0.76, "F4": -0.69, "F5": -0.76}, "work_function_eV": {"clean": 4.4, "with_it": 4.93}, "d_band_centre_of_the_bonded_atoms_when_clean_eV": 1.4, "largest_move_of_a_slab_atom_Å": 0.26, "wavenumbers_cm-1": "62 72 88 117 137 160 174 241 250 323 361 387 406 453 608", "poses_and_their_eV_above_it_on_the_structures_mesh": [["Hf to 3 Hf and 2 Si; F to 1 Hf (×3)", 0.0], ["Hf to 3 Hf and 2 Si; F to 1 Hf (×3)", 0.29]], "structure_Å": "Hf1 0.00 0.00 1.67; F2 1.36 -1.58 1.79; F3 1.75 1.03 1.51; F4 -1.01 -0.49 3.22; F5 -0.71 1.97 1.76; Si(s) -0.31 0.04 -0.97; Hf(s) 2.13 1.21 -0.75; Hf(s) -0.90 2.57 -0.28; Hf(s) 1.51 -2.06 -0.30; Si(s) -1.28 -2.06 0.01"}, "run_times": ["a search for a fragment's poses with the learned potential PET-MAD (53 atoms): 511 s on 16 vCPUs (AMD EPYC).", "relaxations with a learned potential, and not DFT (53 atoms): 12 s on one shared H100.", "rev-vdW-DF2 relaxation of a slab, 3 runs (48 to 53 atoms): 69 to 259 s each on 16 vCPUs (AMD EPYC, Intel Xeon).", "rev-vdW-DF2 single point on a slab, with a search for lower electronic states, 3 runs (48 to 53 atoms): 25 to 248 s each on 16 vCPUs (AMD EPYC, Intel Xeon).", "r²SCAN+rVV10 single point on a slab, with a search for lower electronic states, 2 runs (48 to 53 atoms): 90 to 96 s each on 16 vCPUs (AMD EPYC).", "optB88-vdW single point on a slab, with a search for lower electronic states, 2 runs (48 to 53 atoms): 50 to 59 s each on 16 vCPUs (AMD EPYC, Intel Xeon).", "RPBE single point on a slab, with a search for lower electronic states, 2 runs (48 to 53 atoms): 24 to 50 s each on 16 vCPUs (AMD EPYC, Intel Xeon).", "rev-vdW-DF2 force constants of an adsorbate by finite differences in the DFT code (53 atoms): 647 s on 16 vCPUs (Intel Xeon)."]}